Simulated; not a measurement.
{"formula": "La2FePtN", "space_group": "P4/mmm", "property": "magnetic ground state among collinear orders", "method": {"name": "r²SCAN", "program": "dft", "known_error": "On metals of V to Ni other than oxides and halides in our tests, it told rightly whether a magnet has a net moment or is an antiferromagnet in 82 of 96, made strong magnets' net moments 14% too large on average, and gave moments to 13 of 22 that have no magnetic order. Its competing phases and elements may have used any of our builds. Put on one zero, their energies agreed within 0.13 meV per atom in nine of ten, but about one magnetic run in fifty ended in another state."}, "notes": ["The moments are spins alone, and a site's is that within a sphere whose radius is about 0.4 of its atom's shortest bond.", "The values with spin–orbit coupling rest on a further run, with no atom moved and the spins started along c. All the others leave it out.", "Plain r²SCAN's moments in the antiferromagnetic metals that we tested were about right where the measured ones are large, but 1 to 2 μB too high where those are about 2 μB or less. Plain r²SCAN also gives moments, small or large, to many metals that have no magnetic order.", "r²SCAN puts the magnetic metals Cr, Fe and Co too low in energy beside many of their compounds, so this crystal's energy above the hull may be too high."], "caution": "Some of these results are doubtful; see the notes after them.", "values": {"magnetic_order": "antiferromagnetic", "kind_of_order_is_decided_in_this_method": true, "net_moment_μB_per_formula_unit": 0.0, "site_moments_μB": {"Fe": [2.22, -2.22]}, "with_spin_orbit": {"sizes_of_spin_moments_μB": {"Fe": 2.22}}, "without_it_on_the_same_k_points": {"sizes_of_spin_moments_μB": {"Fe": 2.21}}, "list_of_orders": [{"order": "the ground state's order (spins opposed in all of the Fe–Fe pairs at 3.75 Å, none at 5.21 Å and none at 7.36 Å)", "energy_meV_per_magnetic_atom": -220}, {"order": "spins opposed in all of the Fe–Fe pairs at 3.75 Å, all at 5.21 Å and none at 7.36 Å", "energy_meV_per_magnetic_atom": -206}, {"order": "spins opposed in all of the Fe–Fe pairs at 3.75 Å, 1/4 at 5.21 Å and half at 7.36 Å", "energy_meV_per_magnetic_atom": -200}, {"order": "spins opposed in all of the Fe–Fe pairs at 3.75 Å, half at 5.21 Å and half at 7.36 Å", "energy_meV_per_magnetic_atom": -192}, {"order": "parallel spins", "energy_meV_per_magnetic_atom": 0}]}, "structure": {"cell": {"a": 5.24, "c": 3.68}, "sites": [["La", "2e", 0, 0.5, 0.5], ["Fe", "1a", 0, 0, 0], ["Pt", "1c", 0.5, 0.5, 0], ["N", "1b", 0, 0, 0.5]], "relaxed_in": "r²SCAN", "starting_structure": "a calculated one from the Alexandria database"}, "ground_state": {"method": "r²SCAN", "program": "dft", "energy_above_hull_meV_per_atom": 127}, "notes_on_the_results": {"notes": ["By their coarse meshes of k-points, the list's energies can be several meV off.", "Spins are opposed in all of the Fe–Fe pairs at 3.68 Å and in none at 5.24 Å. The spins form alternating (001) layers, 3.7 Å apart. The pairs that N bridges at over 140° are Fe–N–Fe at 3.68 Å (180°), all opposed.", "This is the lowest state found from 14 collinear starts. The list's distances and energies, per Fe, are from rougher runs with fewer k-points, on the structure relaxed from parallel spins. With the two compared states relaxed and with the full k-points, this state lies 248 meV per Fe below parallel spins. The list leaves out further states, from −191 up."]}}